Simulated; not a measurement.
{"formula": "Mg14HfSb", "space_group": "Amm2", "property": "Mössbauer parameters", "of": {"nucleus": "121Sb"}, "method": {"name": "r²SCAN", "program": "dft", "known_error": "In our tests its isomer shifts missed 16 measured ones by 0.5 mm/s on average, and its quadrupole couplings missed 83 measured ones of various elements, three of them Sb's, by 10% in the median."}, "notes": ["The parameters are for atoms at rest. Velocities are for the γ ray of 37.13 keV. The coupling is eQVzz, for the ground level's tabulated quadrupole moment Q of −543 mb (Stone, IAEA, INDC(NDS)-0833, 2021).", "The isomer shift is against InSb, from the density at the nucleus by a straight line that is fitted to the measured shifts of 16 sites. In our tests that line put InSb itself at +0.47 mm/s, and not at zero. How well it ranks similar crystals hasn't been tested.", "Spin–orbit coupling is left out, which can move the gradients at and beside Hf and Sb. In our tests it moved some heavy elements' by next to nothing, and Bi's in Bi₂Se₃ by over half."], "caution": "The crystal's structure or ground state is in some doubt; see the notes after the results.", "values": {"sites": {"Sb": {"isomer_shift_mm_per_s": -0.23, "quadrupole_coupling_mm_per_s": 5.95, "Vzz_1e21_V_per_m2": -13.6, "asymmetry": 0.67, "Vzz_axis": "along b (towards a neighbouring Hf)"}}}, "structure": {"cell": {"a": 10.394, "b": 6.184, "c": 11.082}, "sites": [["Mg", "2a", 0, 0, 0.0001], ["Mg", "2a", 0, 0, 0.5], ["Mg", "4c", 0.2491, 0, 0.1633], ["Mg", "4c", 0.2501, 0, 0.6604], ["Mg", "4d", 0, 0.2503, 0.75], ["Mg", "4e", 0.5, 0.2478, 0.7496], ["Mg", "8f", 0.2488, 0.2453, 0.4126], ["Hf", "2b", 0.5, 0, 0.5005], ["Sb", "2b", 0.5, 0, -0.0004]], "relaxed_in": "r²SCAN", "starting_structure": "a calculated one from the Alexandria database"}, "ground_state": {"method": "r²SCAN", "program": "dft", "energy_above_hull_meV_per_atom": 92, "magnetic_order": "none"}, "notes_on_the_results": {"notes": ["By Löwdin's projections, Sb's valence shell holds 1.79 s and 4.38 p electrons, of which the p orbital along the axis of Vzz holds 1.44 electrons, and the two across it 1.47 each on average. These counts move charge from anions to cations, so they compare only between sites with like neighbours, and to about 0.03 electron. In our tests an imbalance of under 0.2 electron followed the gradient poorly. In a few test crystals an s electron was worth about −19 mm/s of shift, and a p electron +1.", "The remaining notes are on the crystal's structure and ground state.", "Learned potentials relaxed some other structures of this formula and put them higher, and DFT didn't calculate them, so one may still be lower."]}, "run_times": {"this_property": ["r²SCAN single point with electric field gradients, 2 runs (16 atoms): 22 s (256 k-points) and 49 s (576 k-points) on 16 vCPUs (Intel Xeon).", "r²SCAN single point (16 atoms, 847 k-points): 90 s on 16 vCPUs (Intel Xeon).", "Together these used 43 vCPU-minutes."]}}